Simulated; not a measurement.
{"formula": "HfZn2Al", "space_group": "P4/mmm", "property": "Bader charges", "method": {"name": "r²SCAN, with Bader's analysis of the density", "program": "our DFT code", "known_error": "In our tests on over 100 crystals, our DFT code's and VASP's mean charges of an element differed by 0.01 e in the median, and by about 0.3 e at most, in perchlorates, where our DFT code's match a calculation with all the electrons."}, "notes": ["A Bader charge is not an oxidation state: in a salt it's usually smaller, and in an alloy it also counts how the atoms share the space.", "Our own script averages the atoms' charges, and gives any maximum of the density on a bond between two like atoms of a non-metal or metalloid to those atoms.", "Electrons between the atoms, as in an electride, count as an atom's unless the density has a maximum there.", "The values leave out spin–orbit coupling."], "structure": {"cell": {"a": 3.996, "c": 4.037}, "sites": [["Hf", "1a", 0, 0, 0], ["Zn", "2e", 0, 0.5, 0.5], ["Al", "1c", 0.5, 0.5, 0]], "relaxed_in": "r²SCAN", "starting_structure": "a calculated one, made by putting other elements into a structure from the Materials Project or the Crystallography Open Database and relaxing it with the learned potential PET-OMat"}, "values": {"mean_charges_e": {"Hf": 1.14, "Zn": -0.61, "Al": 0.07}, "mean_basin_volumes_Å3": {"Hf": 15.5, "Zn": 16.9, "Al": 15.3}}, "ground_state": {"method": "r²SCAN", "program": "our DFT code", "energy_above_hull_meV_per_atom": 0, "magnetic_order": "none"}, "run_times": {"this_property": ["Our DFT code, r²SCAN single point with Bader charges (4 atoms, 3,168 k-points): 20 s on 4 vCPUs (AMD EPYC)."]}}